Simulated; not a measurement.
{"molecule": "TiEt", "what": "How ethyltitanium ionises, takes up an electron and breaks into ions, in the gas", "formula": "C2H5Ti", "ligands": {"Et": "ethyl"}, "about": "Each species is calculated as one molecule in vacuum, in its lowest form found. Molecules are chosen to fill series, and some have never been made.", "series": ["The ions of MEt, in the gas", "The ions of TiX, in the gas", "The ions of TiEtClₙ, in the gas", "Ions by the loss of Et from MEt, in the gas", "Ions by the loss of X from TiX, in the gas", "Ions by the loss of Et from TiEtClₙ, in the gas"], "method": {"program": "PySCF 2.15.1, with density fitting. Our own code converges most of its orbitals, by direct minimisation, moves the atoms, and does some of its sums in a faster order.", "structures": "Relaxed in ωB97X-D3(BJ) and def2-TZVP (def2-SVP on C and H past 12 atoms), with core potentials beyond Kr, and with diffuse s and p functions for an anion. Differences of its forces gave the harmonic vibrations. Hirshfeld's charges and spins rest on spherical, spin-restricted Hartree–Fock atoms in their ground configurations, with fractional fillings.", "search": "A neutral's shapes, conformers and spins were searched with the learned potential OrbMol-v2, and then with DFT. Each ion was relaxed in its likely spins, first in def2-SVP, from the neutral's structure, from forms that the potential proposed and, with up to 8 atoms, from stretched and bent ones. It's the lowest form that any start reached, even if its bonds changed. Other isomers weren't searched for, and may lie lower.", "energies": "Differences of single points on those structures, with all electrons and scalar relativity (X2C), in x2c-TZVPPall with diffuse s, p and d functions (on H, x2c-TZVPall with a diffuse s). Each electronic state is the lowest found in ωB97X-D3(BJ), and the other methods start from it. Open shells are unrestricted, and so is a singlet where that was found to lower it. The main method is ωB97M-V, whose VV10 term is added after convergence, and B2GP-PLYP is a double hybrid. Each species has the spin that is lowest in ωB97M-V, unless all three other functionals put another lower. PBE0, and r²SCAN more so, tend to spread a hole or an extra electron too widely, which makes such ions too stable. An anion counts only if it holds its electron, in ωB97M-V and at its own structure, since the energy of one that doesn't depends on the basis.", "CCSD(T)": "On BHandHLYP's determinant of the same state, in x2c-QZVPPall with diffuse s to f functions (on H, x2c-TZVPPall with diffuse s and p). The empty orbitals are cut to the natural ones with fillings over about 10⁻⁴, and MP2 adds the rest. The valence is correlated, with the outer core of groups 1 to 12 and the filled d shell of groups 13 and 14. It isn't extrapolated to a complete basis.", "shared_terms": "Every method's value includes the same spin–orbit shift, from two-component X2C with Boettger's screening, in a split-valence basis, with 30% exact and 70% non-collinear Slater exchange, whose spin part is scaled where a transition metal's spin would otherwise change. In tests that scaling itself lowered a state by up to 0.14 eV (2% of an ionisation energy), and which states had it isn't recorded. The shift can also miss much of a degenerate level's lowering, which matters most in small radicals of heavy metals. Adiabatic values and thresholds are for 0 K, with the same unscaled zero-point energies. Vertical ones have none. An affinity is positive where the anion lies below the neutral.", "neutrals_whose_search_was_refined_in_PBE0-D3(BJ)_in_dft": ["TiEt", "C2H5"]}, "checks_against_measurements": ["On 24 measured vertical ionisation energies of transition metals' compounds (d⁰ and d¹⁰ halides and oxides, metallocenes and two carbonyls), ωB97M-V is off by a mean of 0.22 eV (2.3%), which passes the limit of 5% that was set beforehand, as do its trends. It had no case like this one, so this counts as unchecked.", "On 23 measured adiabatic ionisation energies of transition metals' compounds (small oxides, carbonyls, Cp compounds and three monofluorides), ωB97M-V is off by a mean of 0.22 eV (2.9%), which passes the limit of 5% that was set beforehand, as do its trends. It had no case like this one, so this counts as unchecked.", "On 36 measured adiabatic electron affinities of transition metals' compounds (mostly oxides and carbonyls, with only two halides), ωB97M-V is off by a mean of 0.20 eV (9.8%), which passes the limit of 12% that was set beforehand, as do its trends. It had no case like this one, so this counts as unchecked.", "On 14 measured vertical detachment energies (two thirds of them of metal halides' closed-shell anions), ωB97M-V is off by a mean of 0.13 eV (2.7%), but that is too few to judge. It gave no value for 1 more. Its mean signed error is -2.0%, and its largest is 0.22 eV. Its differences between related molecules are 17% off, and 5 of the 5 that are clearly not zero have the right sign. The other methods' mean errors are PBE0-D3(BJ) 11.1% on 14, r²SCAN-D4 15.0% on 14, B2GP-PLYP-D3(BJ) 5.4% on 14, CCSD(T) 1.2% on 14.", "On 16 measured thresholds of dissociative ionisation (of halomethanes, three hydrides and three carbonyls), ωB97M-V is off by a mean of 0.25 eV (2.1%), which passes the limit of 3% that was set beforehand, as do its trends. It had no case like this one, so this counts as unchecked.", "Vertical affinities and the other thresholds have no check of their own."], "check_of_the_search": "120 of these molecules, of up to 25 atoms, were drawn at random and calculated again from other starts, with twice the search. Of 63 main-group ones, 59 kept their ionisation energies and adiabatic affinity within 0.05 eV (about 0.5% of an ionisation energy), and in 1 a value changed by over 0.2 eV or only one search found the ion. Of 57 with a transition metal, 54 kept their ionisation energies and adiabatic affinity within 0.05 eV (about 0.5% of an ionisation energy), and in none a value changed by over 0.2 eV or only one search found the ion.", "check_in_a_second_code": "Psi4 1.11 repeated ωB97M-V's single points for 56 small molecules drawn at random, from its own first guess and with no search for the electronic state. Of 99 adiabatic ionisation energies and affinities, 88 agree within 0.02 eV (about 0.2% of an ionisation energy, or 1% of an affinity), and 9 differ by over 0.1 eV. In 8 of those Psi4's total energies are the higher, as they would be if it stopped in a higher state. The median difference is 0.3 meV. ", "doubts": ["Some of these results are doubtful; see the notes after them."], "ionisation": {"vertical_ionisation_energy": {"eV": {"ωB97M-V": 6.18, "PBE0-D3(BJ)": 6.35, "r²SCAN-D4": 6.48, "B2GP-PLYP-D3(BJ)": 6.22, "CCSD(T)": 6.29}, "agreement": "They agree on its sign, and span 0.30 eV (5% of ωB97M-V's).", "of_which_eV": {"spin–orbit": 0.0}}, "adiabatic_ionisation_energy": {"the_ion_is": "rearranged", "eV": {"ωB97M-V": 5.86, "PBE0-D3(BJ)": 6.01, "r²SCAN-D4": 6.1, "B2GP-PLYP-D3(BJ)": 5.94, "CCSD(T)": 5.97}, "agreement": "They agree on its sign, and span 0.24 eV (4% of ωB97M-V's).", "of_which_eV": {"zero-point": 0.01, "spin–orbit": 0.0}}, "the_ion's_relaxation_from_the_neutral's_structure_in_ωB97M-V_eV": -0.33, "the_orbital_that_is_emptied_in_ωB97M-V": {"percent_on": {"Ti 4s": 76, "Ti 3d": 18, "beyond the free atoms' filled and partly filled shells": 6}, "rms_radius_Å": 1.9, "without_that_electron_it_is_a": "triplet"}, "notes": ["TiEt⁺ has 1 new Ti–C contact at a bonding distance (2.41 Å) and 1 new Ti–H contact at a bonding distance (2.01 Å).", "A spectrum is unlikely to show the adiabatic value, since that form is so unlike the neutral, and a barrier may lie between them.", "In the search's def2-SVP, the lowest form with the neutral's bonds is a quintet 1.5 eV higher, which may not be a minimum."]}, "attachment": {"vertical_electron_affinity": {"eV": {"ωB97M-V": 0.71, "PBE0-D3(BJ)": 0.55, "r²SCAN-D4": 0.51, "B2GP-PLYP-D3(BJ)": 0.64, "CCSD(T)": 0.85}, "agreement": "They agree on its sign, and span 0.34 eV (48% of ωB97M-V's).", "of_which_eV": {"spin–orbit": 0.0}}, "adiabatic_electron_affinity": {"eV": {"ωB97M-V": 0.76, "PBE0-D3(BJ)": 0.58, "r²SCAN-D4": 0.53, "B2GP-PLYP-D3(BJ)": 0.69, "CCSD(T)": 0.89}, "agreement": "They agree on its sign, and span 0.36 eV (47% of ωB97M-V's).", "of_which_eV": {"zero-point": 0.02, "spin–orbit": 0.0}}, "anion's_vertical_detachment_energy": {"eV": {"ωB97M-V": 0.76, "PBE0-D3(BJ)": 0.59, "r²SCAN-D4": 0.55, "B2GP-PLYP-D3(BJ)": 0.7, "CCSD(T)": 0.9}, "agreement": "They agree on its sign, and span 0.35 eV (46% of ωB97M-V's).", "of_which_eV": {"spin–orbit": 0.0}}, "the_ion's_relaxation_from_the_neutral's_structure_in_ωB97M-V_eV": -0.02, "the_extra_electron's_orbital_in_the_relaxed_anion_in_ωB97M-V": {"percent_on": {"Ti 4s": 70, "Ti 3d": 6, "beyond the free atoms' filled and partly filled shells": 18}, "rms_radius_Å": 2.8, "without_that_electron_it_is_a": "quartet"}}, "breaking": {"a_threshold_is": "The least energy that an electron has to bring, for two parts at rest in their lowest forms. An ion can appear later than that, since no barrier or rate of breaking is calculated, and attachment happens only at the molecule's resonances, which aren't calculated either. A negative threshold means that the step gives out energy. To break a bond into neutrals or an ion pair, an electron usually has to excite the molecule first, which can take several eV more than the energy given. Only the breaks that are listed were calculated, and another, such as one within a ligand or the loss of H2 or HX, may need less.", "breaks": [{"parts": [{"species": "Ti", "name": "titanium atom", "spins": {"Ti": "triplet", "Ti⁺": "quartet", "Ti⁻": "quartet"}, "in_ωB97M-V_eV": {"adiabatic ionisation energy": 6.6, "adiabatic electron affinity": 0.06}}, {"species": "C2H5", "name": "ethyl radical", "spins": {"C2H5": "doublet", "C2H5⁺": "singlet", "C2H5⁻": "singlet"}, "in_ωB97M-V_eV": {"adiabatic ionisation energy": 7.99, "adiabatic electron affinity": -0.24}}], "thresholds": [{"bond dissociation energy at 0 K": "TiEt → Ti + C2H5", "eV": {"ωB97M-V": 1.81, "PBE0-D3(BJ)": 2.2, "r²SCAN-D4": 2.51, "B2GP-PLYP-D3(BJ)": 1.74, "CCSD(T)": 1.76}, "agreement": "They agree on its sign, and span 0.77 eV (43% of ωB97M-V's).", "of_which_eV": {"zero-point": -0.08, "spin–orbit": 0.0}}, {"dissociative ionisation": "e⁻ + TiEt → Ti⁺ + C2H5 + 2 e⁻", "eV": {"ωB97M-V": 8.41, "PBE0-D3(BJ)": 8.62, "r²SCAN-D4": 8.62, "B2GP-PLYP-D3(BJ)": 8.56, "CCSD(T)": 8.85}, "agreement": "They agree on its sign, and span 0.44 eV (5% of ωB97M-V's).", "of_which_eV": {"zero-point": -0.08, "spin–orbit": 0.0}, "dissociation_energy_of_TiEt⁺_into_these_in_ωB97M-V_eV": 2.55}, {"dissociative ionisation": "e⁻ + TiEt → Ti + C2H5⁺ + 2 e⁻", "eV": {"ωB97M-V": 9.81, "PBE0-D3(BJ)": 10.37, "r²SCAN-D4": 10.8, "B2GP-PLYP-D3(BJ)": 9.83, "CCSD(T)": 9.85}, "agreement": "They agree on its sign, and span 0.99 eV (10% of ωB97M-V's).", "of_which_eV": {"zero-point": -0.04, "spin–orbit": 0.0}, "dissociation_energy_of_TiEt⁺_into_these_in_ωB97M-V_eV": 3.94}, {"dissociative attachment": "e⁻ + TiEt → Ti⁻ + C2H5", "eV": {"ωB97M-V": 1.75, "PBE0-D3(BJ)": 1.81, "r²SCAN-D4": 1.68, "B2GP-PLYP-D3(BJ)": 1.85, "CCSD(T)": 1.86}, "agreement": "They agree on its sign, and span 0.18 eV (10% of ωB97M-V's).", "of_which_eV": {"zero-point": -0.08, "spin–orbit": 0.0}, "dissociation_energy_of_TiEt⁻_into_these_in_ωB97M-V_eV": 2.51}, {"dissociative attachment": "e⁻ + TiEt → Ti + C2H5⁻", "eV": {"ωB97M-V": 2.06, "PBE0-D3(BJ)": 2.59, "r²SCAN-D4": 2.95, "B2GP-PLYP-D3(BJ)": 2.08, "CCSD(T)": 1.99}, "agreement": "They agree on its sign, and span 0.96 eV (47% of ωB97M-V's).", "of_which_eV": {"zero-point": -0.12, "spin–orbit": 0.0}, "dissociation_energy_of_TiEt⁻_into_these_in_ωB97M-V_eV": 2.81}, {"ion pair": "e⁻ + TiEt → Ti⁺ + C2H5⁻ + e⁻", "eV": {"ωB97M-V": 8.66, "PBE0-D3(BJ)": 9.01, "r²SCAN-D4": 9.06, "B2GP-PLYP-D3(BJ)": 8.9, "CCSD(T)": 9.07}, "agreement": "They agree on its sign, and span 0.41 eV (5% of ωB97M-V's).", "of_which_eV": {"zero-point": -0.12, "spin–orbit": 0.0}}]}], "notes": ["In ωB97M-V the lowest dissociative ionisation here is e⁻ + TiEt → Ti⁺ + C2H5 + 2 e⁻, at 8.41 eV. It's the lowest in the other methods too.", "In ωB97M-V the lowest dissociative attachment here is e⁻ + TiEt → Ti⁻ + C2H5, at 1.75 eV. It's the lowest in the other methods too."]}, "structures": [{"species": "TiEt", "spin": "quartet", "⟨S²⟩_in_ωB97M-V": 3.76, "spins_relaxed": ["doublet", "quartet"], "electronic_energies_of_other_low_spins_over_this_one_eV": {"doublet": {"ωB97M-V": 0.18, "PBE0-D3(BJ)": 0.44, "r²SCAN-D4": 0.46, "B2GP-PLYP-D3(BJ)": 0.34, "note": "This is a mixture of spins (⟨S²⟩ is 0.99 in ωB97M-V), so the pure doublet's gap may differ much."}}, "in_ωB97X-D3(BJ)": {"parts": [{"part": "Ti", "count": 1, "Hirshfeld_charge_e": 0.26, "Hirshfeld_spin": 2.94}, {"part": "Et", "count": 1, "distances_Å": {"Ti–C": 2.131}, "Hirshfeld_charge_e": -0.27, "Hirshfeld_spin": 0.06}], "zero_point_energy_eV": 1.704, "harmonic_wavenumbers_cm⁻¹": "120 161 434 448 882 912 1009 1188 1250 1412 1442 1500 1515 2988 3026 3026 3077 3092", "atoms_Å": "Ti 0.000 0.000 0.000; C 0.874 0.778 -2.883; C 0.700 1.369 -1.476; H -0.070 0.380 -3.274; H 1.591 -0.050 -2.887; H 1.234 1.511 -3.614; H 0.000 2.220 -1.510; H 1.656 1.790 -1.125"}}, {"species": "TiEt⁺", "spin": "triplet", "⟨S²⟩_in_ωB97M-V": 2.02, "spins_relaxed": ["singlet", "triplet", "quintet"], "electronic_energies_of_other_low_spins_over_this_one_eV": {"singlet": {"ωB97M-V": 0.43, "PBE0-D3(BJ)": 0.44, "r²SCAN-D4": 0.45, "B2GP-PLYP-D3(BJ)": 0.45, "note": "This is a mixture of spins (⟨S²⟩ is 1.00 in ωB97M-V), so the pure singlet's gap may differ much. It's probably about twice as large."}}, "starts_relaxed": {"by the learned potential": 24, "by DFT": 7}, "in_ωB97X-D3(BJ)": {"parts": [{"part": "Ti", "count": 1, "Hirshfeld_charge_e": 0.93, "Hirshfeld_spin": 1.96}, {"part": "Et", "count": 1, "distances_Å": {"Ti–C": 2.034}, "Hirshfeld_charge_e": 0.07, "Hirshfeld_spin": 0.04}], "zero_point_energy_eV": 1.715, "harmonic_wavenumbers_cm⁻¹": "200 374 433 571 870 890 1024 1130 1184 1415 1438 1467 1576 2533 3095 3120 3158 3188", "atoms_Å": "Ti 0.000 0.000 0.000; C 1.355 0.691 -1.874; C 1.272 1.479 -0.578; H 0.709 -0.259 -1.866; H 2.345 0.293 -2.094; H 0.971 1.221 -2.745; H 0.838 2.473 -0.697; H 2.221 1.539 -0.042"}}, {"species": "TiEt⁻", "spin": "triplet", "⟨S²⟩_in_ωB97M-V": 2.03, "spins_relaxed": ["singlet", "triplet", "quintet"], "electronic_energies_of_other_low_spins_over_this_one_eV": {"singlet": {"ωB97M-V": 0.42, "PBE0-D3(BJ)": 0.44, "r²SCAN-D4": 0.49, "B2GP-PLYP-D3(BJ)": 0.5, "note": "This is a mixture of spins (⟨S²⟩ is 1.01 in ωB97M-V), so the pure singlet's gap may differ much. It's probably about twice as large."}}, "starts_relaxed": {"by the learned potential": 30, "by DFT": 8}, "in_ωB97X-D3(BJ)": {"parts": [{"part": "Ti", "count": 1, "Hirshfeld_charge_e": -0.53, "Hirshfeld_spin": 1.98}, {"part": "Et", "count": 1, "distances_Å": {"Ti–C": 2.203}, "Hirshfeld_charge_e": -0.47, "Hirshfeld_spin": 0.02}], "zero_point_energy_eV": 1.679, "harmonic_wavenumbers_cm⁻¹": "132 157 359 411 874 892 1004 1164 1247 1395 1440 1496 1508 2940 2977 2978 3038 3068", "atoms_Å": "Ti 0.000 0.000 0.000; C 0.867 0.862 -2.990; C 0.702 1.392 -1.557; H -0.081 0.470 -3.380; H 1.580 0.029 -3.026; H 1.220 1.613 -3.714; H 0.001 2.247 -1.559; H 1.664 1.806 -1.204"}}], "notes_on_the_results": {"doubts": ["ωB97M-V is 0.44 eV from CCSD(T) for e⁻ + TiEt → Ti⁺ + C2H5 + 2 e⁻ (and over 0.35 eV for 1 more threshold), so the main value is unsure.", "The methods disagree on the spin of Ti: the quintet is lower in r²SCAN-D4, by up to 0.37 eV. The relaxed Ti is taken as the triplet in every method."]}, "run_times": ["ωB97X-D3(BJ) relaxations of a neutral species, with its vibrations, and its single points in four functionals and with spin–orbit coupling, and its ions at that structure, its Hartree–Fock orbitals and its dipole in small fields, in PySCF, 3 runs (1 to 8 atoms): 88 to 1,190 s each on 4 vCPUs (AMD EPYC).", "CCSD(T) in a quadruple-zeta basis, in PySCF, 3 runs (8 atoms): 89 to 730 s each on 8 vCPUs (AMD EPYC).", "search over the ions' shapes, conformers and spins, with the learned potential OrbMol-v2, 2 runs (7 to 8 atoms): 36 to 40 s each on 4 vCPUs (AMD EPYC).", "ωB97X-D3(BJ) relaxations of a cation, with its vibrations, and its single points in four functionals and with spin–orbit coupling, in PySCF, 3 runs (1 to 8 atoms): 30 to 679 s each on 4 vCPUs (AMD EPYC).", "ωB97X-D3(BJ) relaxations of an anion, with its vibrations, and its single points in four functionals and with spin–orbit coupling, in PySCF, 3 runs (1 to 8 atoms): 57 to 800 s each on 4 vCPUs (AMD EPYC, Intel Xeon).", "CCSD(T) in a quadruple-zeta basis, in PySCF, 6 runs (1 to 7 atoms): 13 to 39 s each on 4 vCPUs (AMD EPYC)."]}